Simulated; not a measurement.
{"reaction": "P(iPr)Cl2 → PCl2 + iPr", "what": "Loss of iPr from dichloro(isopropyl)phosphine as a radical, in the gas", "ligands": {"iPr": "isopropyl"}, "about": "Each species is calculated as one uncharged molecule in vacuum, in its lowest form found, whatever its form in a real solid, liquid or vapour. Molecules are chosen to fill series, and some have never been made.", "series": ["Loss of iPr from M(iPr)Cl2 as a radical, in the gas", "Loss of X from PCl2X as a radical, in the gas", "Loss of iPr from P(iPr)Z2 as a radical, in the gas"], "method": {"program": "The DFT code, in Gaussian basis sets, with all electrons and scalar relativity (X2C).", "structures": "Shapes, conformers and spins were searched with the learned potential OrbMol-v2. The lowest few of each spin were then relaxed in PBE0-D3(BJ), which also gave the harmonic vibrations. That used x2c-TZVPPall on C and H, and the energies' basis on other atoms.", "energies": "Single points on those structures, each with a search for lower electronic states, in x2c-TZVPPall (quadruple zeta from K on) with added diffuse functions, and with no counterpoise correction. Open shells are unrestricted, and so is a singlet where that lowers it. Each species has the spin that is lowest in ωB97M-V, which is the main method. ωB97M(2) is a double hybrid.", "CCSD(T)": "On restricted Hartree–Fock orbitals, in x2c-TZVPPall, plus MP2's change on going to x2c-QZVPPall with added diffuse functions. Hf to Hg instead have cc-pwCVTZ-PP and cc-pwCVQZ-PP, with core potentials. The valence is correlated, with any shells just under it, and the rest is frozen. It isn't extrapolated to a complete basis.", "thermal_terms": "An ideal gas at 1 bar, of rigid rotors with PBE0-D3(BJ)'s unscaled harmonic vibrations. The entropy of modes under about 100 cm⁻¹ is damped by Grimme's formula. Only one conformer counts, so entropies and free energies of floppy molecules are rough. All the methods share these terms, and the spin–orbit shift.", "charges_and_bond_orders": "Intrinsic charges and spin populations come from the DFT code's own form of intrinsic atomic orbitals, and bond orders are Wiberg–Mayer indices in similar orbitals.", "spin_orbit_coupling": "Only degenerate radicals' first-order lowering is counted, from their PBE0 orbitals, or for a free atom from the DFT code's built-in PBE atom."}, "check_against_measurements": "On 36 measured main-group bond enthalpies (nearly all to H, halogens or alkyls, and none of them to Ga or In), ωB97M-V is off by a mean of 10 kJ/mol (3.1%), and passes the marks that were set beforehand. Its changes between like molecules are 18% off, and 40 of the 40 clear ones have the right sign. The other methods' mean errors are PBE0-D3(BJ) 4.7% on 39, r²SCAN-D4 5.4% on 39, ωB97M(2) 3.3%, CCSD(T) 3.3% on 38. Cases that the two ωB97M functionals were probably fitted to don't count for those.", "check_of_the_search": "Of 139 random reactions that were searched again, with 2.5 times the effort and other random starts, 0 of 263 species and 2 of 32 saddles came out over 4 kJ/mol lower. The largest fall in a barrier was 41 kJ/mol (13%). The reaction enthalpies moved by a mean of 0.1 kJ/mol (0.04%). That leaves out 1 whose repeat hadn't ended.", "products_less_reactants": {"enthalpy_at_298_K_kJ_per_mol": {"ωB97M-V": 280.5, "PBE0-D3(BJ)": 263.8, "r²SCAN-D4": 245.0, "ωB97M(2)": 287.2, "CCSD(T)": 280.6}, "agreement": "The 5 values agree on its sign. They span 42 kJ/mol, or 15% of ωB97M-V's.", "its_parts_kJ_per_mol": {"ωB97M-V electronic energy": 294.7, "spin–orbit shift": 0.0, "PBE0-D3(BJ) zero-point energy": -18.3, "heating to 298 K": 4.1}, "PBE0-D3(BJ)_entropy_at_298_K_J_per_mol_K": 193, "ωB97M-V_Gibbs_energy_at_1_bar_kJ_per_mol": {"298 K": 223, "500 K": 184, "700 K": 146}, "D3(BJ)_dispersion's_part_of_PBE0's_value_kJ_per_mol": 16.5}, "the_broken_bond_in_PBE0-D3(BJ)": {"ligand": "iPr", "distances_Å": {"P–C": 1.849}, "bond_order": 0.94, "relaxed_force_constant_N_per_m": 250, "ligand's_intrinsic_charge_e": -0.11, "ligand's_Bader_charge_e": -0.36, "electronic_energy_to_part_the_unrelaxed_fragments_kJ_per_mol": 310, "their_relaxation_afterwards_kJ_per_mol": {"the rest": -1, "the ligand": -31}}, "ceilings_on_the_rate": {"method": "A rough ceiling, as no path was searched: the equilibrium constant, times the rate at which the two products would rejoin if every collision of hard spheres 5 Å across did so, and at most kT/h. A barrier to rejoining, a change of spin or the need to line up makes the real rate lower, perhaps by powers of ten. It's the forward rate alone, in the high-pressure limit, so a small molecule at a reactor's pressure can be far slower, and a surface far faster. The rates aren't checked against measurements, and an error of 10 kJ/mol changes one 8-fold at 300 °C. The methods share their entropies, whose error can be tenfold too, and isn't in the spread.", "200 °C": {"log10_of_the_rate_per_s": {"ωB97M-V": -11.0, "PBE0-D3(BJ)": -9.2, "r²SCAN-D4": -7.1, "ωB97M(2)": -11.8, "CCSD(T)": -11.0}, "spread_across_methods_in_powers_of_ten": 4.7, "in_ωB97M-V": {"set_by": "the products' parting", "ΔH_kJ_per_mol": 280, "log10_of_the_prefactor_of_exp(−ΔH/RT)_per_s": 19.9}}, "300 °C": {"log10_of_the_rate_per_s": {"ωB97M-V": -5.7, "PBE0-D3(BJ)": -4.1, "r²SCAN-D4": -2.4, "ωB97M(2)": -6.3, "CCSD(T)": -5.7}, "spread_across_methods_in_powers_of_ten": 3.8, "in_ωB97M-V": {"set_by": "the products' parting", "ΔH_kJ_per_mol": 279, "log10_of_the_prefactor_of_exp(−ΔH/RT)_per_s": 19.7}}, "400 °C": {"log10_of_the_rate_per_s": {"ωB97M-V": -1.9, "PBE0-D3(BJ)": -0.6, "r²SCAN-D4": 0.8, "ωB97M(2)": -2.4, "CCSD(T)": -1.9}, "spread_across_methods_in_powers_of_ten": 3.3, "in_ωB97M-V": {"set_by": "the products' parting", "ΔH_kJ_per_mol": 278, "log10_of_the_prefactor_of_exp(−ΔH/RT)_per_s": 19.6}}}, "species": [{"species": "P(iPr)Cl2", "name": "dichloro(isopropyl)phosphine", "formula": "C3H7Cl2P", "spin": "singlet", "starts_relaxed": {"by the learned potential": 24, "by DFT, until clearly higher": 2}, "in_PBE0-D3(BJ)": {"bonds_to_the_centre": [{"ligand": "iPr", "count": 1, "distances_Å": {"P–C": 1.849}, "bond_order": 0.94, "relaxed_force_constant_N_per_m": 250, "ligand's_intrinsic_charge_e": -0.11}, {"ligand": "Cl", "count": 2, "distances_Å": {"P–Cl": 2.064}, "bond_order": 0.9, "relaxed_force_constant_N_per_m": 237, "ligand's_intrinsic_charge_e": -0.27}], "angles_degrees": {"C–P–Cl": [100], "Cl–P–Cl": [101]}, "centre's_charge_e": {"intrinsic": 0.65, "Bader": 1.52}, "dipole_moment_D": 2.46, "highest_filled_level_eV": -7.32, "orbital_gap_eV": 6.42, "zero_point_energy_kJ_per_mol": 256.9, "entropy_at_298_K_J_per_mol_K": 381, "strongest_harmonic_infrared_bands_[cm⁻¹,km/mol]": [[510, 81], [519, 67], [615, 23], [3050, 39], [3124, 37]], "atoms_Å": "P 0.000 0.000 0.000; C 1.646 1.236 -1.783; C 1.510 -0.101 -1.061; C 2.799 -0.526 -0.387; H 1.935 2.025 -1.085; H 2.421 1.167 -2.548; H 0.717 1.538 -2.271; H 1.205 -0.866 -1.788; H 3.114 0.217 0.347; H 3.592 -0.619 -1.133; H 2.696 -1.485 0.119; Cl 0.707 1.181 1.538; Cl 0.043 -1.870 0.868"}}, {"species": "PCl2", "name": "phosphorus dichloride", "formula": "Cl2P", "spin": "doublet", "⟨S²⟩_in_ωB97M-V": 0.753, "starts_relaxed": {"by the learned potential": 8, "by DFT, until clearly higher": 3}, "in_PBE0-D3(BJ)": {"bonds_to_the_centre": [{"ligand": "Cl", "count": 2, "distances_Å": {"P–Cl": 2.034}, "bond_order": 1.05, "relaxed_force_constant_N_per_m": 269, "ligand's_intrinsic_charge_e": -0.21}], "angles_degrees": {"Cl–P–Cl": [102]}, "centre's_charge_e": {"intrinsic": 0.42, "Bader": 1.13}, "centre's_intrinsic_spin_population": 0.84, "dipole_moment_D": 0.57, "highest_filled_level_eV": -6.64, "orbital_gap_eV": 3.46, "zero_point_energy_kJ_per_mol": 7.6, "entropy_at_298_K_J_per_mol_K": 287, "strongest_harmonic_infrared_bands_[cm⁻¹,km/mol]": [[207, 1], [524, 145], [534, 38]], "atoms_Å": "P 0.000 0.000 0.000; Cl -0.631 -0.293 1.912; Cl 1.690 -1.129 -0.078"}}, {"species": "iPr", "name": "isopropyl radical", "formula": "C3H7", "smiles": "C[CH]C", "spin": "doublet", "⟨S²⟩_in_ωB97M-V": 0.754}], "run_times": ["search over shapes, conformers and spins, with the learned potential OrbMol-v2, 3 runs (3 to 13 atoms): 11 to 41 s each on 4 vCPUs (AMD EPYC, Intel Xeon).", "PBE0-D3(BJ) relaxations and vibrations, in the DFT code, 3 runs (3 to 13 atoms): 15 to 84 s each on 4 vCPUs (AMD EPYC).", "single points in four functionals, with PBE0's charges and bond orders, in the DFT code, 3 runs (3 to 13 atoms): 11 to 70 s each on 4 vCPUs (AMD EPYC).", "CCSD(T) in a triple-zeta basis, and MP2 in a quadruple-zeta one, in the DFT code (13 atoms): 74 s on 16 vCPUs (Intel Xeon).", "CCSD(T) in a triple-zeta basis, and MP2 in a quadruple-zeta one, in the DFT code (3 atoms): 9 s on 4 vCPUs (AMD EPYC).", "CCSD(T) in a triple-zeta basis, and MP2 in a quadruple-zeta one, in the DFT code (10 atoms): 24 s on 8 vCPUs (AMD EPYC).", "PBE0-D3(BJ) single points of the two unrelaxed fragments, in the DFT code (3 atoms): 3 s on 4 vCPUs (AMD EPYC)."]}